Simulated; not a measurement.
{"formula": "MgNiMn3O8", "space_group": "R-3m", "property": "lattice thermal conductivity", "of": {"temperature_K": 300}, "method": {"name": "the phonons' Boltzmann equation with three-phonon, four-phonon and isotope scattering but none by spins, and wave-like tunnelling between branches, on forces from r²SCAN+U", "program": "The DFT code, phono3py 4.13 and FourPhonon 1.3, with our own scripts for the force constants", "known_error": "In our test of r²SCAN near 300 K on 44 crystals that are bonded in three dimensions, it lay typically 13% above single crystals' measured values and 50% above polycrystals', and one in ten was off by a factor of 2. None of those was a metal or a magnet, or held hydrogen."}, "notes": ["The conductivity is a mean over directions, for the perfect lattice as it is at 0 K, whether or not that survives to this temperature.", "The force constants were fitted to the forces in 88 randomly displaced supercells, with Born charges found by perturbation theory with PBEsol+U, on the crystal as relaxed in that, with a U of 3.9 eV on Mn and 6.2 eV on Ni.", "The forces are those of the ferrimagnetic state that was calculated, at 0 K. Heat that the spins carry is left out, and so is their scattering of phonons. That scattering would lower the lattice's part, above all where the spins are disordered. In our test at 300 K, MnF₂, MnO and MnTe, and NiO and Fe₂O₃ with a U, came out at 0.7 to 1.4 times their measured conductivities, but Cr₂O₃ at 3.4 times.", "The strongest bonds set the cubic forces' share, which says little of a loosely held atom.", "The carriers' medians are weighted by the heat that each mode carries, and that of the free path needn't be the product of the other two. These medians follow whichever modes still carry the heat, so more scattering can raise them.", "The carriers' speed along a direction is only its part that way, and the figures that name no direction are of the mean.", "Branches are counted from the lowest at each wavevector.", "The phonons' mesh has 729 wavevectors, and a listed mode's share of the heat is that of all its equivalent wavevectors together. The modes nearest Γ also stand for the longer waves that the mesh misses, so their shares, and those of the lowest frequencies, depend on the mesh.", "Tunnelling between branches is in the conductivity, and is left out of the shares of the heat and of the medians.", "The crystal is taken as perfectly ordered, and any mixing of its elements on one kind of site, as in a solid solution, would usually lower the conductivity, and greatly if their masses differ widely.", "An element's sites are numbered in the order in which the structure lists them.", "The heat capacity and the diffusivity too are the vibrations' alone.", "Wavevectors q are in the reciprocal axes of the conventional cell.", "The remaining notes are on the crystal's structure and ground state.", "In our tests on oxides, the gap in r²SCAN with a U missed measured ones by 0.5 eV on average, and was about as often too wide as too narrow.", "r²SCAN+U can choose the wrong magnetic order, or give one to a crystal that really has none."], "structure": {"cell": {"a": 5.79, "c": 14.433}, "sites": [["Mg", "3a", 0, 0, 0], ["Ni", "3b", 0, 0, 0.5], ["Mn", "9e", 0.5, 0, 0], ["O", "6c", 0, 0, 0.2662], ["O", "18h", 0.1542, 0.8458, 0.5969]], "relaxed_in": "r²SCAN+U (U = 2.4 eV on Ni and 1.7 eV on Mn)", "starting_structure": "a calculated one from the Materials Project"}, "values": {"conductivity_W_per_m_K": 19, "conductivity_by_axis_W_per_m_K": {"a": 23, "b": 23, "c": 10}, "isotopically_pure_conductivity_W_per_m_K": 19, "conductivity_in_100_nm_grains_W_per_m_K": 11, "conductivity_by_axis_within_one_100_nm_grain_W_per_m_K": {"a": 13, "b": 13, "c": 5.4}, "frequency_below_which_heat_is_carried_in_100_nm_grains_cm-1": {"50%": 120, "90%": 343}, "percent_of_heat_by_the_lowest_three_branches_in_100_nm_grains": 69, "lattice_thermal_diffusivity_mm2_per_s": 6.8, "isochoric_heat_capacity_MJ_per_m3_K": 2.73, "heat_carriers": {"median_free_path_nm": 64, "median_speed_km_per_s": 4.3, "median_lifetime_ps": 12, "percent_of_heat_capacity_that_carries_half_the_heat": 1.0}, "heat_carriers_along_the_best_direction": {"median_speed_km_per_s": 3.8, "median_lifetime_ps": 12, "percent_of_heat_capacity_that_carries_half_the_heat": 0.68}, "heat_carriers_along_the_worst_direction": {"median_speed_km_per_s": 2.7, "median_lifetime_ps": 19, "percent_of_heat_capacity_that_carries_half_the_heat": 0.37}, "frequency_below_which_heat_is_carried_cm-1": {"50%": 89, "90%": 240}, "percent_of_heat_by_frequency_cm-1": {"0 to 50": 20, "50 to 100": 37, "100 to 150": 21, "150 to 200": 8, "200 to 250": 4, "250 to 300": 2, "300 to 350": 2, "350 to 400": 1, "over 400": 4}, "percent_of_heat_by_branch": {"1": 20, "2": 33, "3": 28, "4": 4, "5": 2, "6": 1, "7 to 39": 13}, "modes_that_carry_the_most_heat": [{"branch": 3, "at": "q = (1/9, 0, 0)", "equivalent_wavevectors": 6, "frequency_cm-1": 61, "speed_km_per_s": 8.1, "lifetime_ps": 45, "percent_of_heat": 6.7}, {"branch": 2, "at": "q = (1/9, 0, 0)", "equivalent_wavevectors": 6, "frequency_cm-1": 38, "speed_km_per_s": 5.1, "lifetime_ps": 87, "percent_of_heat": 5.1}, {"branch": 3, "at": "q = (1/9, 0, 1/3)", "equivalent_wavevectors": 6, "frequency_cm-1": 70, "speed_km_per_s": 7.3, "lifetime_ps": 35, "percent_of_heat": 3.9}, {"branch": 2, "at": "q = (0, 1/9, 1/3)", "equivalent_wavevectors": 6, "frequency_cm-1": 46, "speed_km_per_s": 4.7, "lifetime_ps": 79, "percent_of_heat": 3.6}, {"branch": 1, "at": "q = (0, 1/9, 1/3)", "equivalent_wavevectors": 6, "frequency_cm-1": 43, "speed_km_per_s": 3.9, "lifetime_ps": 72, "percent_of_heat": 2.3}, {"branch": 3, "at": "q = (0, 1/9, 1/3)", "equivalent_wavevectors": 6, "frequency_cm-1": 70, "speed_km_per_s": 7.2, "lifetime_ps": 20, "percent_of_heat": 2.1}, {"branch": 1, "at": "q = (1/9, 0, 1/3)", "equivalent_wavevectors": 6, "frequency_cm-1": 43, "speed_km_per_s": 4.0, "lifetime_ps": 60, "percent_of_heat": 2.0}, {"branch": 3, "at": "q = (0, 0, 1/3)", "equivalent_wavevectors": 2, "frequency_cm-1": 44, "speed_km_per_s": 5.6, "lifetime_ps": 67, "percent_of_heat": 1.9}], "heat_capacity_weighted_anharmonic_linewidth_percent_of_frequency": 0.91, "cubic_forces_at_classical_thermal_displacements_percent_of_harmonic": 13, "four_phonon_percent_of_heat_carrying_phonons_scattering": 3, "tunnelling_percent_of_conductivity": 2}, "ground_state": {"method": "r²SCAN+U", "program": "dft", "energy_above_hull_meV_per_atom": 43, "magnetic_order": "ferrimagnetic"}, "notes_on_the_results": {"notes": ["The conductivity would be 3% higher without four-phonon scattering, and unchanged in the relaxation-time approximation.", "Our own correction for the longest sound waves, which phono3py's mesh samples poorly, gives 13% of the conductivity.", "The grains' walls are taken to scatter every phonon. The conductivity in grains includes 0.36 W/(m K) of tunnelling, which was calculated again with the walls' scattering added to the modes' widths. The values by axis within one grain include tunnelling.", "By the fitted force constants, the lowest optical mode at Γ is 164 cm⁻¹, with 55% of its kinetic energy on Ni, 34% on Mn and 11% on O; and the lowest mode of the waves that double the cell, at q = (0, 0, 3/2), is 68 cm⁻¹, moving the atoms mostly perpendicular to c, with 56% of its kinetic energy on Mn and 37% on O (25% on O2 and 12% on O1). A mode can be low because its atoms are heavy, so these shares needn't show which atom is held most loosely.", "A separate calculation of its harmonic spectrum, by frozen waves, found no imaginary mode at its own wavevectors."]}, "run_times": {"this_property": ["Drawing of randomly displaced supercells: 2 s on 4 vCPUs (AMD EPYC).", "r²SCAN+U single point, 92 runs (spin-polarised): from 11 s (39 atoms, 9 k-points) to 35 s (65 atoms, 9 k-points) on 16 vCPUs (AMD EPYC), summing to 34 min.", "PBEsol+U single point, 2 runs (13 atoms, spin-polarised): 10 s (4×4×4 k-mesh) and 23 s (320 k-points) on 4 vCPUs (Intel Xeon Platinum 8488C).", "PBEsol+U relaxation (13 atoms, 4×4×4 k-mesh, spin-polarised, 6 steps): 4 s on one H100 GPU.", "PBEsol+U single point with band energies, 3 runs (13 atoms, 320 k-points, spin-polarised): from 17 s (bands at 18 k-points) to 36 s (bands at 61 k-points) on 4 vCPUs (Intel Xeon), summing to 79 s.", "PBEsol+U DFPT permittivity and Born charges with their ground state (13 atoms, 5×5×5 k-mesh, further k-points of its own for the field's response, spin-polarised): 53 s on 4 vCPUs (Intel Xeon 6975P-C).", "phono3py and FourPhonon, phonon Boltzmann transport with three-phonon scattering and randomly sampled four-phonon processes, after a fit of force constants to given forces (13 atoms, 729 three-phonon q-points): 7.2 min on 16 vCPUs (AMD EPYC).", "Together these used 11 vCPU-hours and 4 s of an H100."]}}